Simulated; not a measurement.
{"formula": "Fe3Sn2", "space_group": "R-3m", "property": "sound speeds, the Debye temperature, and rough estimates of the thermal conductivity", "method": {"name": "Christoffel's equation for sound, starting from the crystal as relaxed in rev-vdW-DF2", "program": "VASP 6.6.1", "run_in": "rev-vdW-DF2", "by_quantity": ["Debye temperature, longitudinal speed of sound, transverse speed of sound: rev-vdW-DF2, from the elastic constants"], "in_general": "The elastic constants, from strained cells in the ground state's own method, give the speeds and the Debye temperature. Cahill's model gives the conductivity of a glass, and Slack's formula a rough one for the crystal, with no scattering calculated and the anharmonicity guessed from Poisson's ratio. In our test on 51 measured crystals, with r²SCAN's elastic constants, Slack's was typically off by a factor of 2.6, either way. The ground state's own program gives the stresses. Our own scripts fit the elastic constants to them, and apply the published formulas."}, "caution": "Some of these results are doubtful; see the notes after them.", "values": {"longitudinal_sound_speed_of_a_polycrystal_in_km/s": 4.75, "shear_sound_speed_of_a_polycrystal_in_km/s": 2.66, "Debye_mean_of_the_sound_speeds_in_km/s": 2.95, "highest_sound_speed_in_any_direction_in_km/s": 5.01, "lowest_sound_speed_in_any_direction_in_km/s": 2.41, "acoustic_impedance_of_a_polycrystal_in_MRayl": 40.3, "Debye_temperature_from_the_elastic_constants_in_K": 350, "least_lattice_thermal_conductivity_at_300_K_by_Cahill's_model_in_W/(m_K)": 0.81, "lattice_thermal_conductivity_at_300_K_by_Slack's_formula_in_W/(m_K)": null}, "structure": {"cell": {"a": 5.294, "c": 19.612}, "sites": [["Fe", "18h", 0.1592, 0.8408, 0.4472], ["Sn", "6c", 0, 0, 0.1049], ["Sn", "6c", 0, 0, 0.3306]], "relaxed_in": "rev-vdW-DF2", "starting_structure": "a calculated one from the Materials Project"}, "notes_on_the_results": {"notes": ["Sound, from the elastic constants by VASP's rev-vdW-DF2: in a polycrystal 4.75 km/s lengthwise and 2.66 in shear, from a bulk modulus of 112 GPa, a shear modulus of 60.0 GPa and a density of 8.48 g/cm³. Its acoustic impedance is 40.3 MRayl.", "The three waves' speeds in km/s are 4.98, 2.79 and 2.41 along a; 4.63, 2.61 and 2.61 along c. Over all directions they range from 2.41 to 5.01.", "Debye temperature: 350 K, from a mean speed of 2.95 km/s, which is over the single crystal's directions and weights the slowest waves most.", "Cahill's model gives 0.81 W/(m K) at 300 K for the conductivity that its lattice would have as a glass, which is roughly the least that it could have.", "In rev-vdW-DF2 it is a metal, whose electrons carry and scatter heat, so Slack's estimate is left out.", "A strain moves atoms by up to 0.06 Å, so a constant may depend on the strain's size."]}, "run_times": {"this_calculation": ["The learned potential PET-OMat, finite-difference Hessian to precondition DFT's relaxation, 5 runs (10 atoms): 11 to 12 s each on 4 vCPUs (Intel Xeon), summing to 57 s.", "VASP, rev-vdW-DF2 relaxation in a fixed cell for the elastic constants, 5 runs (10 atoms, 11×11×11 k-mesh, spin-polarised): from 25 min (2 steps) to 3.6 h (4 steps) on 16 vCPUs, summing to 14 h.", "VASP, rev-vdW-DF2 single point for the elastic constants (10 atoms, 11×11×11 k-mesh, spin-polarised): 17 min on 16 vCPUs (Intel Xeon).", "Together these used 227 vCPU-hours."]}}